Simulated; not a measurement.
{"formula": "BaTb2ZnO5", "space_group": "Pnma", "property": "phonon spectrum", "method": {"name": "harmonic phonons by finite displacements in r²SCAN", "program": "Our DFT code for the forces and phonopy 4.13 for the interpolation, with our own scripts for the force constants and sums", "known_error": "In our tests of r²SCAN on insulators without moments, the highest optical frequency at Γ, without any longitudinal shift, was typically 1.3% from the measured one (91 crystals) and the entropy at 298 K 1.2% (62), with nine in ten within about 6 and 4%, but one soft polar mode was 30% too low."}, "notes": ["The force constants are from frozen waves at 8 distinct wavevectors, on a superlattice that is at least 11 Å across.", "The LO–TO splitting is from Born charges and ε∞ found by perturbation theory in our DFT code with r²SCAN.", "The sums over the modes are given whether or not the crystal survives to each temperature, and leave out anharmonicity and thermal expansion.", "The sums also lack the part of the 4f electrons that are held in the core.", "An instability between the calculated wavevectors could be missed, as could a weak one to a uniform strain.", "The Debye temperature is that of a Debye spectrum with the same mean frequency, and can lie far from the usual one, which rests on the sound waves.", "The dispersion's lines are in the reciprocal axes of the conventional cell, and run from Γ up to the wave that doubles the primitive cell. A point with * is interpolated, which is least sure for the lowest branches, and can make a real mode imaginary. At ζ = 0 the longitudinal modes have their shift for that direction. Only the lowest and the highest modes are listed, and … stands for the rest.", "Wavevectors q are in the reciprocal axes of the conventional cell.", "Our tests of these vibrations against measurement had no crystal with a partly filled 4f shell in the core.", "The remaining notes are on the crystal's structure and ground state.", "Tb is calculated as trivalent, with its 4f electrons held in the core, so their moment and levels are left out. Its PAW file is pslibrary's, regenerated with an added f projector that was set by agreement with VASP.", "Tb's filled 4f level can really lie above the anions' bands, and narrow the gap greatly.", "The gap in r²SCAN is usually too narrow, unless a real 4f level lies inside it."], "values": {"has_imaginary_modes": false, "highest_frequency_cm-1": 611, "optical_frequencies_at_gamma_cm-1": [54, 57, 60, 71, 74, 83, 87, 91, 93, 94, 95, 96, 98, 102, 104, 109, 111, 113, 114, 115, 117, 123, 130, 135, 136, 137, 139, 140, 144, 145, 154, 155, 157, 158, 160, 171, 174, 177, 181, 182, 189, 190, 191, 193, 197, 200, 217, 226, 236, 241, 247, 252, 257, 262, 266, 267, 268, 272, 276, 278, 287, 288, 295, 296, 301, 309, 313, 321, 339, 340, 343, 345, 347, 348, 351, 352, 376, 383, 389, 389, 396, 396, 411, 422, 426, 431, 449, 451, 454, 459, 466, 473, 479, 500, 502, 516, 533, 544, 562, 574, 579, 585, 585, 599, 601], "frequencies_at_zone_boundary_cm-1": {"q = (1/2, 0, 0)": [29, 29, 41, 41, 70, 70, 76, 76, 81, 81, 86, 86, 91, 91, 97, 97, 101, 101, 106, 106, 109, 109, 120, 120, 124, 124, 127, 127, 138, 138, 145, 145, 153, 153, 158, 158, 168, 168, 176, 176, 180, 180, 182, 182, 194, 194, 194, 194, 213, 213, 236, 236, 242, 242, 251, 251, 258, 258, 267, 267, 275, 275, 290, 290, 301, 301, 302, 302, 306, 306, 331, 331, 334, 334, 357, 357, 371, 371, 378, 378, 379, 379, 391, 391, 419, 419, 428, 428, 450, 450, 458, 458, 467, 467, 490, 490, 508, 508, 535, 535, 560, 560, 570, 570, 594, 594, 597, 597], "q = (0, 0, 1/2)": [55, 55, 66, 66, 71, 71, 79, 79, 84, 84, 86, 86, 87, 87, 98, 98, 98, 98, 106, 106, 116, 116, 120, 120, 128, 128, 132, 132, 135, 135, 140, 140, 152, 152, 156, 156, 164, 164, 170, 170, 181, 181, 182, 182, 192, 192, 194, 194, 226, 226, 235, 235, 240, 240, 243, 243, 259, 259, 260, 260, 279, 279, 290, 290, 297, 297, 305, 305, 307, 307, 334, 334, 336, 336, 355, 355, 363, 363, 367, 367, 380, 380, 383, 383, 426, 426, 432, 432, 450, 450, 466, 466, 467, 467, 479, 479, 495, 495, 540, 540, 552, 552, 580, 580, 589, 589, 610, 610], "q = (1/2, 0, 1/2)": [56, 56, 66, 66, 68, 68, 72, 72, 79, 79, 91, 91, 94, 94, 94, 94, 97, 97, 114, 114, 121, 121, 124, 124, 124, 124, 129, 129, 139, 139, 139, 139, 145, 145, 150, 150, 167, 167, 167, 167, 183, 183, 184, 184, 193, 193, 194, 194, 224, 224, 238, 238, 238, 238, 241, 241, 262, 262, 264, 264, 267, 267, 286, 286, 304, 304, 304, 304, 313, 313, 330, 330, 345, 345, 350, 350, 357, 357, 364, 364, 379, 379, 386, 386, 428, 428, 437, 437, 446, 446, 466, 466, 470, 470, 474, 474, 497, 497, 538, 538, 556, 556, 577, 577, 591, 591, 610, 610], "q = (0, 1/2, 0)": [62, 62, 68, 68, 73, 73, 77, 77, 79, 79, 85, 85, 95, 95, 99, 99, 115, 115, 119, 119, 121, 121, 124, 124, 124, 124, 142, 142, 151, 151, 151, 151, 154, 154, 171, 171, 175, 175, 178, 178, 181, 181, 188, 188, 217, 217, 219, 219, 240, 240, 241, 241, 245, 245, 253, 253, 270, 270, 284, 284, 289, 289, 295, 295, 308, 308, 321, 321, 330, 330, 348, 348, 351, 351, 380, 380, 384, 384, 400, 400, 411, 411, 412, 412, 420, 420, 422, 422, 427, 427, 440, 440, 478, 478, 490, 490, 510, 510, 524, 524, 548, 548, 570, 570, 572, 572, 580, 580], "q = (1/2, 1/2, 0)": [67, 67, 67, 67, 77, 77, 77, 77, 84, 84, 84, 84, 92, 92, 92, 92, 115, 115, 115, 115, 122, 122, 122, 122, 133, 133, 133, 133, 150, 150, 150, 150, 169, 169, 169, 169, 173, 173, 173, 173, 185, 185, 185, 185, 216, 216, 216, 216, 239, 239, 239, 239, 248, 248, 248, 248, 278, 278, 278, 278, 296, 296, 296, 296, 312, 312, 312, 312, 343, 343, 343, 343, 371, 371, 371, 371, 385, 385, 385, 385, 407, 407, 407, 407, 421, 421, 421, 421, 437, 437, 437, 437, 484, 484, 484, 484, 516, 516, 516, 516, 564, 564, 564, 564, 573, 573, 573, 573], "q = (0, 1/2, 1/2)": [70, 70, 72, 72, 78, 78, 82, 82, 88, 88, 92, 92, 97, 97, 100, 100, 104, 104, 109, 109, 116, 116, 120, 120, 133, 133, 139, 139, 156, 156, 156, 156, 160, 160, 164, 164, 175, 175, 178, 178, 184, 184, 189, 189, 219, 219, 222, 222, 232, 232, 233, 233, 237, 237, 248, 248, 276, 276, 278, 278, 284, 284, 303, 303, 306, 306, 323, 323, 344, 344, 348, 348, 369, 369, 370, 370, 383, 383, 389, 389, 398, 398, 418, 418, 422, 422, 424, 424, 431, 431, 439, 439, 469, 469, 470, 470, 516, 516, 522, 522, 537, 537, 552, 552, 594, 594, 594, 594], "q = (1/2, 1/2, 1/2)": [71, 71, 71, 71, 80, 80, 80, 80, 91, 91, 91, 91, 96, 96, 96, 96, 111, 111, 111, 111, 118, 118, 118, 118, 132, 132, 132, 132, 158, 158, 158, 158, 164, 164, 164, 164, 176, 176, 176, 176, 185, 185, 185, 185, 221, 221, 221, 221, 233, 233, 233, 233, 240, 240, 240, 240, 274, 274, 274, 274, 299, 299, 299, 299, 319, 319, 319, 319, 344, 344, 344, 344, 368, 368, 368, 368, 386, 386, 386, 386, 408, 408, 408, 408, 423, 423, 423, 423, 432, 432, 432, 432, 470, 470, 470, 470, 520, 520, 520, 520, 545, 545, 545, 545, 594, 594, 594, 594]}, "dispersion_cm-1": {"(ζ, 0, 0)": {"ζ = 0": [0, 0, 0, 54, 57, 60, 72, 74, 83, 91, 91, 93, 93, 95, 96, 98, 102, "…", 579, 585, 585, 601, 601], "ζ = 1/4*": [15, 22, 37, 42, 55, 69, 73, 74, 84, 89, 89, 91, 93, 95, 96, "…", 573, 588, 591, 599, 600], "ζ = 1/2": [29, 29, 41, 41, 71, 71, 76, 76, 81, 81, 86, 86, 91, 91, 97, 97, 101, 101, 106, 106, 109, 109, 120, 120, 124, 124, 127, 127, 138, 138, "…", 535, 535, 560, 560, 570, 570, 594, 594, 597, 597]}, "(0, ζ, 0)": {"ζ = 0": [0, 0, 0, 54, 57, 60, 71, 74, 83, 87, 91, 93, 95, 96, 98, 102, 104, "…", 579, 585, 585, 599, 601], "ζ = 1/4*": [33, 38, 62, 71, 71, 75, 79, 81, 82, 85, 88, 92, 93, 99, 100, "…", 570, 577, 577, 593, 594], "ζ = 1/2": [62, 62, 68, 68, 73, 73, 77, 77, 79, 79, 85, 85, 95, 95, 99, 99, 115, 115, 119, 119, 121, 121, 124, 124, 124, 124, 142, 142, 151, 151, 151, 151, "…", 524, 524, 548, 548, 570, 570, 572, 572, 580, 580]}, "(0, 0, ζ)": {"ζ = 0": [0, 0, 0, 54, 57, 60, 71, 74, 83, 87, 91, 93, 94, 95, 98, 102, 104, "…", 583, 585, 599, 600, 601], "ζ = 1/4*": [31, 38, 60, 61, 62, 68, 73, 76, 77, 83, 86, 92, 93, 95, 95, "…", 582, 584, 595, 604, 608], "ζ = 1/2": [55, 55, 66, 66, 71, 71, 79, 79, 84, 84, 86, 86, 87, 87, 98, 98, 98, 98, 106, 106, 116, 116, 120, 120, 128, 128, 132, 132, 135, 135, "…", 540, 540, 552, 552, 580, 580, 589, 589, 610, 610]}}, "density_of_states": {"bin_width_cm-1": 40, "percent_of_modes": [0, 7, 13, 11, 11, 6, 8, 7, 6, 7, 6, 5, 4, 4, 5, 1]}, "mean_frequency_cm-1": 273, "mean_frequency_by_element_cm-1": {"Ba": 97, "Tb": 148, "Zn": 197, "O": 373}, "debye_temperature_of_the_mean_frequency_K": 523, "widest_gap_cm-1": 0, "zero_point_energy_meV_per_atom": 50.7, "vibrational_free_energy_meV_per_atom": {"50 K": 50, "100 K": 48, "200 K": 35, "298 K": 14, "600 K": -92, "1000 K": -289}, "vibrational_entropy_J_per_K_mol_atoms": {"50 K": 2.1, "100 K": 7.2, "200 K": 17.2, "298 K": 25.0, "600 K": 40.8, "1000 K": 53.2}, "isochoric_heat_capacity_J_per_K_mol_atoms": {"50 K": 4.5, "100 K": 10.6, "200 K": 17.9, "298 K": 21.1, "600 K": 23.8, "1000 K": 24.5}, "isochoric_specific_heat_at_298_K_J_per_g_K": 0.316, "mean_on_site_force_constant_N_per_m": {"Ba": 92, "Tb": 249, "Zn": 176, "O": 146}, "rms_displacement_along_one_axis_at_298_K_Å": {"Ba": 0.088, "Tb": 0.062, "Zn": 0.073, "O": 0.085}, "rms_displacement_along_one_axis_at_0_K_Å": {"Ba": 0.038, "Tb": 0.029, "Zn": 0.039, "O": 0.058}, "rms_displacement_by_axis_at_298_K_Å": {"Ba": {"a": 0.086, "b": 0.083, "c": 0.094}, "Tb": {"a": 0.06, "b": 0.063, "c": 0.062}, "Zn": {"a": 0.076, "b": 0.076, "c": 0.065}, "O": {"a": 0.083, "b": 0.086, "c": 0.086}}}, "structure": {"cell": {"a": 12.373, "b": 5.727, "c": 7.092}, "sites": [["Ba", "4c", 0.1, 0.25, 0.0768], ["Tb", "4c", 0.2077, 0.25, 0.6197], ["Tb", "4c", 0.4254, 0.25, 0.9], ["Zn", "4c", 0.3495, 0.25, 0.309], ["O", "4c", 0.3997, 0.25, 0.5727], ["O", "8d", 0.0657, 0.5037, 0.6665], ["O", "8d", 0.2248, 0.0022, 0.3572]], "relaxed_in": "r²SCAN", "starting_structure": "a measured one from the Crystallography Open Database"}, "ground_state": {"method": "r²SCAN", "program": "our DFT code", "energy_above_hull_meV_per_atom": 0, "magnetic_order_without_4f_moments": "none"}, "notes_on_the_results": {"notes": ["The optical frequencies at Γ are without the shift of the longitudinal modes, which takes none above the highest.", "The zone's boundary is listed only where a wave doubles the cell. The softest mode there has 54% of its kinetic energy on Tb, 21% on Ba, 14% on O and 11% on Zn, and moves the atoms mostly along b. O moves furthest.", "The spectrum has no gap wider than 6 cm⁻¹."]}, "run_times": {"this_property": ["Our DFT code, r²SCAN single point (36 atoms, 32 k-points): 39 s on 4 vCPUs (AMD EPYC).", "Our DFT code, r²SCAN single point, 138 runs: from 17 s (36 atoms, 32 k-points) to 2.3 min (72 atoms, 16 k-points) on 16 vCPUs, summing to 78 min.", "Our DFT code, r²SCAN DFPT permittivity and Born charges with their ground state (36 atoms, 16 k-points, 72-point k-mesh for the field's response in a reduced basis): 8.3 min on 16 vCPUs (AMD EPYC).", "phonopy, phonon spectrum and thermal properties from given force constants (36 atoms): 14 s on 4 vCPUs (Intel Xeon).", "phonopy, phonon density of states from given force constants (36 atoms): 3 s on 4 vCPUs (Intel Xeon).", "phonopy, phonon dispersion from given force constants (36 atoms): 2 s on 4 vCPUs (Intel Xeon).", "Together these used 23 vCPU-hours."]}}